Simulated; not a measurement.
{"formula": "CoInCrS3", "space_group": "P2_1/m", "property": "altermagnetism and spin splitting", "method": {"name": "r²SCAN", "program": "dft", "known_error": "Its classing of a given order agreed with a second analysis for all 137 antiferromagnets in our tests, so it is as sure as the calculated order and structure."}, "notes": ["In the calculated order, spins are parallel out to 2.54 Å, and opposed in all of the Co–Cr pairs at 2.88 Å and in none of the Co–Co pairs at 3.53 Å. The real crystal's pattern can be another.", "The remaining notes are on the crystal's structure and ground state.", "Without a U, r²SCAN can turn an insulating sulfide or selenide with moments into a metal, as r²SCAN did GaV₄S₈ in our tests, though most such metals had no gap in HSE06 either.", "r²SCAN can give a metal moments that are too large, or that the real one lacks, and can choose the wrong order.", "r²SCAN puts the magnetic metals Cr, Fe and Co too low in energy beside many of their compounds, so this crystal's energy above the hull may be too high."], "values": {"is_altermagnet": false, "largest_spin_moment_within_a_sphere_μB": 2.63}, "structure": {"cell": {"a": 7.64, "b": 3.528, "c": 9.478, "beta": 111.65}, "sites": [["Co", "2e", 0.0284, 0.25, 0.1025], ["In", "2e", 0.4868, 0.25, 0.7761], ["Cr", "2e", 0.9687, 0.25, 0.6564], ["S", "2e", 0.1673, 0.25, 0.9261], ["S", "2e", 0.2443, 0.25, 0.3342], ["S", "2e", 0.8369, 0.25, 0.3851]], "relaxed_in": "r²SCAN", "starting_structure": "a calculated one from the Alexandria database"}, "ground_state": {"method": "r²SCAN", "program": "dft", "energy_above_hull_meV_per_atom": 153, "magnetic_order": "antiferromagnetic"}, "notes_on_the_results": {"notes": ["It isn't an altermagnet, since a translation takes one spin's atoms to the other's, which makes the two spins' bands the same at every k-point. None of the orders that were searched is one."]}}